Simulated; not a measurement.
{"formula": "SrHfO3", "space_group": "Imma", "property": "Raman spectrum", "method": {"name": "harmonic modes at Γ, from force constants, Born charges and Raman tensors by perturbation theory in r²SCAN, with Placzek's formula for a powder's areas at 532 nm and 300 K, off resonance", "program": "The DFT code, with our own scripts for the modes, their symmetries and their areas", "known_error": "In our tests on 40 insulators, half of 110 measured Raman lines were met within 1.4%, and nine in ten within 7%; the line of largest area was the one that is measured strongest in 8 of 10 crystals (whose spectra we took from memory), and no efficiency was set against a measured one."}, "notes": ["Strongest means of largest area. Widths aren't calculated, and a narrow line may stand taller.", "Only a few kinds of bond are examined in naming a mode's motion, so it may also stretch others.", "Wavevectors q are in the reciprocal axes of the conventional cell. After ≡ comes the shortest equivalent one.", "The values leave out spin–orbit coupling.", "The remaining notes are on the crystal's structure and ground state.", "The gap in r²SCAN is typically 20 to 30% too narrow, by our tests."], "caution": "Some of these results are doubtful; see the notes after them.", "structure": {"cell": {"a": 5.791, "b": 8.135, "c": 5.809}, "sites": [["Sr", "4e", 0, 0.25, 0.4912], ["Hf", "4a", 0, 0, 0], ["O", "4e", 0, 0.25, 0.9233], ["O", "8g", 0.25, 0.0417, 0.25]], "relaxed_in": "r²SCAN", "starting_structure": "a calculated one from the Materials Project"}, "values": {"lines_allowed_by_symmetry": 12, "strongest_line_cm-1": 77, "strongest_line_percent_of_area": 25, "strongest_line_efficiency_1e-9_per_cm_per_sr": 45, "total_efficiency_1e-9_per_cm_per_sr": 180, "lines": [{"frequency_cm-1": 77, "symmetry": "B2g", "area_percent_of_strongest": 24, "kinetic_energy_and_motion": "O 60%, Sr 40%"}, {"frequency_cm-1": 77, "symmetry": "B1g", "area_percent_of_strongest": 100, "kinetic_energy_and_motion": "O 100%"}, {"frequency_cm-1": 132, "symmetry": "B3g", "area_percent_of_strongest": 8, "kinetic_energy_and_motion": "Sr 99%"}, {"frequency_cm-1": 138, "symmetry": "B2g", "area_percent_of_strongest": 78, "kinetic_energy_and_motion": "Sr 59%, O 41%"}, {"frequency_cm-1": 148, "symmetry": "Ag", "area_percent_of_strongest": 37, "kinetic_energy_and_motion": "Sr 95%"}, {"frequency_cm-1": 249, "symmetry": "Ag", "area_percent_of_strongest": 17, "kinetic_energy_and_motion": "O 96%"}, {"frequency_cm-1": 391, "symmetry": "B2g", "area_percent_of_strongest": 17, "kinetic_energy_and_motion": "O 99%"}, {"frequency_cm-1": 401, "symmetry": "B3g", "area_percent_of_strongest": 10, "kinetic_energy_and_motion": "O 99%"}, {"frequency_cm-1": 426, "symmetry": "Ag", "area_percent_of_strongest": 55, "kinetic_energy_and_motion": "O 100%"}, {"frequency_cm-1": 591, "symmetry": "B3g", "area_percent_of_strongest": 36, "kinetic_energy_and_motion": "O 100%; stretches Hf–O"}, {"frequency_cm-1": 597, "symmetry": "B1g", "area_percent_of_strongest": 14, "kinetic_energy_and_motion": "O 100%; stretches Hf–O"}, {"frequency_cm-1": 822, "symmetry": "B3g", "area_percent_of_strongest": "<1", "kinetic_energy_and_motion": "O 100%; stretches Hf–O"}], "optical_modes_by_where_symmetry_allows_them": {"Raman": "3Ag + 2B1g + 3B2g + 4B3g", "infrared": "5B1u + 4B2u + 4B3u", "neither Raman nor infrared": "2Au"}, "mean_electronic_permittivity": 4.08}, "ground_state": {"method": "r²SCAN", "program": "dft", "energy_above_hull_meV_per_atom": 0, "magnetic_order": "none"}, "notes_on_the_results": {"notes": ["The line at 138 cm⁻¹ is 78% as strong as the strongest, so the calculation's error could make them change places.", "A spectrum might not resolve the strongest and the line at 77.1 cm⁻¹. As one line, they would have an efficiency of 55.0 × 10⁻⁹ per cm and steradian, but only vibrations that symmetry makes equal count as one line here.", "In the vibration at 77 cm⁻¹, with the largest move of an atom taken as 0.1 Å, the first-order changes of length include −0.08 to +0.08 Å for Sr–O (2.51 to 2.94 Å long, and changing most at 2.63).", "For the three strongest lines, the sites with at least 15% of the kinetic energy are: O2 (100%) in the B1g line at 77 cm⁻¹; Sr (59%), O2 (24%) and O1 (17%) in the B2g line at 138 cm⁻¹; O1 (59%) and O2 (40%) in the Ag line at 426 cm⁻¹. An element's sites are numbered in the structure's order.", "Its harmonic spectrum, by frozen waves, has a mode of 64i cm⁻¹ at the zone-boundary point q = (0, 0, 1) ≡ (0, 1, 0), so the crystal may distort at 0 K, and all of this is for the undistorted structure."]}, "run_times": {"this_property": ["r²SCAN DFPT Γ-point phonons, permittivity and Born charges with their ground state (10 atoms, 4×4×4 k-mesh, further k-points of its own for the field's response): 29 s on 16 vCPUs (Intel Xeon).", "r²SCAN DFPT Raman tensors and χ⁽²⁾ with their ground state (10 atoms, 3×3×3 k-mesh, 5×5×5 k-mesh for the density and further k-points of its own for the field's response): 89 s on 16 vCPUs (Intel Xeon).", "Together these used 31 vCPU-minutes."]}}